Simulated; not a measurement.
{"formula": "TlNiCl3", "space_group": "P6_3/mmc", "property": "relaxed structure and formation energy", "method": {"name": "r²SCAN+U (U = 2.4 eV on Ni)", "program": "our DFT code", "known_error": "On oxides and halides with a U in our tests, it missed measured formation enthalpies by 0.03 eV per atom and volumes by 1% on average. Its competing phases and elements may have used any of our builds. Put on one zero, their energies agreed within 0.13 meV per atom in nine of ten, but about one magnetic run in fifty ended in another state."}, "notes": ["A learned potential took the relaxation's first steps, and DFT finished it. No distortion of lower symmetry was looked for, except any that an order of spins or orbitals brings, so the crystal may be unstable against one.", "The values with spin–orbit coupling rest on a further run, with no atom moved and the spins started along c. All the others leave it out. In our tests on six compounds, our DFT code and VASP differed by 0.01 eV per atom on average in the coupling's effect on the formation energy.", "The hull is built from a list of measured and predicted phases of these elements, in the same method. Most of those were relaxed by a learned potential and then loosely by DFT, which in a few left the potential's cell as it was.", "The energies of the metals with a U, and of O₂, F₂ and Cl₂, each have a shift that is fitted to measured formation enthalpies.", "The formation energy is relative to hcp Tl, Ni's fitted energy and Cl₂'s fitted energy.", "The relaxed crystal is itself among the listed phases, one from the Materials Project.", "Its gap is called direct or indirect in the zone of the magnetic cell, which is twice as large as the crystal's primitive cell and folds its bands.", "In our tests on five chlorides and bromides, the gap in r²SCAN with a U was up to 1.5 eV too narrow.", "r²SCAN+U can choose the wrong magnetic order, or give one to a crystal that really has none."], "values": {"formation_energy_eV_per_atom": -1.107, "energy_above_hull_meV_per_atom": 0, "band_gap_eV": 3.22, "gap_is_direct": false, "least_direct_gap_eV": 3.32, "density_g_per_cm3": 5.08, "volume_Å3_per_atom": 24.16, "magnetic_order": "antiferromagnetic", "kind_of_order_is_decided_in_this_method": true, "net_moment_μB_per_formula_unit": 0.0, "formation_energy_with_spin_orbit_eV_per_atom": -1.067, "band_gap_with_spin_orbit_eV": 3.19, "dimensions_of_bonding": 3, "is_polar": false, "nearest_neighbours_Å": {"Ni–Cl": 2.41, "Tl–Cl": 3.44}, "neighbours": {"Tl": "12 Cl (6 at 3.44 and 6 at 3.60 Å) [TlCl₁₂ anticuboctahedron]", "Ni": "6 Cl at 2.41 Å [NiCl₆ octahedron, angles 87 to 93°]", "Cl": "2 Ni at 2.41 Å (75° apart) and 4 Tl (2 at 3.44 and 2 at 3.60 Å)"}, "shortest_distances_of_other_pairs_Å": {"Ni–Ni": 2.94}, "lowest_mixture_of_other_formulas": [{"formula": "NiCl2", "space_group": "R-3m", "share_of_atoms": 0.6, "formation_energy_eV_per_atom": -1.044, "structure_is_from": "the Materials Project"}, {"formula": "TlCl", "space_group": "Cmcm", "share_of_atoms": 0.4, "formation_energy_eV_per_atom": -1.166, "structure_is_from": "the Materials Project"}], "energy_above_that_mixture_meV_per_atom": -15}, "structure": {"cell": {"a": 6.886, "c": 5.883}, "sites": [["Tl", "2c", "1/3", "2/3", 0.25], ["Ni", "2a", 0, 0, 0], ["Cl", "6h", 0.84, 0.68, 0.25]], "relaxed_in": "r²SCAN+U (U = 2.4 eV on Ni)", "before_relaxation": {"source": "a calculated one from the Materials Project", "space_group": "P6_3/mmc", "cell": {"a": 6.861, "c": 5.861}, "sites": [["Tl", "2c", "1/3", "2/3", 0.25], ["Ni", "2a", 0, 0, 0], ["Cl", "6h", 0.8404, 0.6808, 0.25]]}}, "notes_on_the_results": {"notes": ["Through its 12 Cl, Tl shares faces with 8 Tl and 6 Ni, and corners with 6 Tl and 6 Ni. Through its 6 Cl, Ni shares faces with 6 Tl and 2 Ni, and corners with 6 Tl.", "Another structure of this formula, one built by analogy with a form of TlMnCl₃, in space group Pnma, lies 7 meV per atom above the crystal.", "Occupations of the d shells' natural orbitals, out of 1 for each spin, with U = 2.4 eV on Ni: Ni, majority 1.00 × 5 and minority 1.00 × 3, 0.18 × 2."]}, "run_times": {"relaxation_and_ground_state": ["Our DFT code, r²SCAN+U single point, 8 runs: from 4 s (10 atoms, 4×4×4 k-mesh, light settings) to 26 s (20 atoms, 32 k-points, spin-polarised, light settings) on 4 vCPUs, summing to 99 s.", "Our DFT code, r²SCAN+U relaxation (10 atoms, 4×4×4 k-mesh, spin-polarised, 6 steps): 22 s on 4 vCPUs (Intel Xeon).", "Our DFT code, r²SCAN+U relaxation, 2 runs (spin-polarised): 14 s (10 atoms, 252 k-points, 2 steps) and 15 s (20 atoms, 126 k-points, 4 steps) on 16 vCPUs.", "Our DFT code, r²SCAN+U single point with band energies, 4 runs (20 atoms, spin-polarised): from 6 s (18 k-points, bands at 14 k-points) to 43 s (126 k-points, bands at 23 k-points) on 16 vCPUs, summing to 1.8 min.", "Our DFT code, r²SCAN+U+SOC single point with band energies (20 atoms, 18 k-points, bands at 14 k-points): 21 s on 16 vCPUs (AMD EPYC).", "Together these used 50 vCPU-minutes."]}}